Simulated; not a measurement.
{"formula": "Hf2PTe2", "space_group": "R-3m", "property": "orbital make-up of the electronic states", "method": {"name": "r²SCAN+rVV10, with Löwdin's projections of the states", "program": "our DFT code", "known_error": "In our tests on 61 crystals, our DFT code and VASP agreed within 0.05 eV on a centre and 1 point on a share nine times in ten, but another choice of orbitals often changes a share by 10 to 60% of itself, and typically moves a centre by 0.1 eV, or by 0.3 for an early metal's d and 0.7 for a metal's p."}, "notes": ["Our DFT code projects the states on free atoms' orbitals, made orthogonal by Löwdin's method, and our own script averages over energy, so counts and shares are approximate.", "A shell's centre is the mean energy of the middle 80% of its filled states, over all its element's atoms, and its marks are the means around their 10% and 90% points. Its count includes its share of the bonds, so a formally empty shell has one too.", "Energies are from the Fermi level, and states are counted down to −17 eV. A shell may have gaps between its marks, so its centre is a mean and needn't be a level. Weight in a distant band can pull a mark far out, and the centre too.", "Densities of states are of both spins, and are converged to about 5%, except beside narrow peaks and in dips. Those at the Fermi level are averaged over about 0.1 eV, so beside a steep edge they take in its tail.", "The rest of the states lies in shells that aren't named, such as most elements' outer s, or in no orbital, as between the atoms. Most metals' empty p shells aren't projected on, so their neighbours' counts and shares take in part of that weight.", "These states are calculated without spin–orbit coupling, which would split Hf 5d and Te 5p."], "values": {"filled_shells": {"Hf 5d": {"electrons_per_atom": 3.1, "centre_eV": null, "lower_mark_eV": null, "upper_mark_eV": -0.8}, "P 3p": {"electrons_per_atom": 3.8, "centre_eV": -4.38, "lower_mark_eV": -5.9, "upper_mark_eV": -2.5}, "Te 5s": {"electrons_per_atom": 1.8, "centre_eV": -11.12, "lower_mark_eV": -12.0, "upper_mark_eV": -7.6}, "Te 5p": {"electrons_per_atom": 4.3, "centre_eV": -2.69, "lower_mark_eV": -4.7, "upper_mark_eV": -1.1}}, "states_at_the_fermi_level_per_eV_per_atom": 0.29, "mean_states_per_eV_per_atom_in_ranges_from_the_fermi_level": {"−1.5 to 0 eV": 0.41, "−0.3 to 0 eV": 0.29, "0 to 0.3 eV": 0.35, "0 to 1.5 eV": 0.3}, "shares_at_the_fermi_level_percent": {"Hf 5d": 64, "Te 5p": 24, "P 3p": 5, "Te 5s": 1, "the rest": 6}, "states_at_the_fermi_level_per_eV_per_atom_of_its_element": {"Hf 5d": 0.46, "P 3p": 0.075, "Te 5s": 0.006, "Te 5p": 0.18}}, "structure": {"cell": {"a": 3.805, "c": 29.564}, "sites": [["Hf", "6c", 0, 0, 0.3814], ["P", "3a", 0, 0, 0], ["Te", "6c", 0, 0, 0.2228]], "relaxed_in": "r²SCAN+rVV10", "starting_structure": "a calculated one, made by putting other elements into a structure from the Materials Project or the Crystallography Open Database and relaxing it with the learned potential PET-OMat"}, "ground_state": {"method": "r²SCAN+rVV10", "program": "our DFT code", "energy_above_hull_meV_per_atom": 0, "magnetic_order": "none"}, "notes_on_the_results": {"notes": ["Part of Hf 5d lies far down, among the s bands, which pull its lower mark down to −9.1 eV, and can pull its centre too, which comes out at −3.32 eV, so neither is given as a value.", "Within 1.5 eV of the Fermi level the density of states, per eV and atom and averaged over about 0.1 eV, is highest (0.80) at the lower end of that range. Within 1.5 eV of the Fermi level it is lowest (0.16) at +0.50 eV."]}, "run_times": {"this_property": ["Our DFT code, r²SCAN+rVV10 single point with density of states (5 atoms, 11×11×11 k-mesh, 20×20×20 k-mesh for the density of states): 29 s on 16 vCPUs (AMD EPYC)."]}}